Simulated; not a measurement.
{"formula": "K2Sc2NpS6", "space_group": "C2/m", "property": "a calculation that gave no result", "of": {"calculation": "a fit to the energies of spin orders", "settings": {"transition": "Néel"}}, "method": {"name": "a fit to the energies of spin orders, for the crystal as relaxed in r²SCAN+rVV10", "program": "The DFT code for the ground state"}, "notes": ["The remaining notes are on the crystal's structure and ground state.", "A partly filled 5f shell has several states in r²SCAN, and a calculation can end in one that is up to 0.1 eV per atom above the lowest, with another gap and another ranking of the magnetic orders.", "The ground state's moments on neptunium are the spins alone, without the orbital moments that spin–orbit coupling brings. The real moments on neptunium, and their order, may be quite different, or they may vanish.", "r²SCAN puts the filled 5f levels of neptunium too high and the empty ones too low, so the real gap may be much wider than r²SCAN's.", "With spin–orbit coupling a gap in r²SCAN+rVV10 is usually too narrow, so it needn't be nearer the real one than the gap without.", "r²SCAN+rVV10 can choose the wrong magnetic order, or give one to a crystal that really has none."], "structure": {"cell": {"a": 6.621, "b": 11.535, "c": 7.713, "beta": 106.64}, "sites": [["K", "4g", 0, 0.1661, 0], ["Sc", "4h", 0, 0.3333, 0.5], ["Np", "2c", 0, 0, 0.5], ["S", "4i", 0.2787, 0, 0.3065], ["S", "8j", 0.2346, 0.1716, 0.6928]], "relaxed_in": "r²SCAN+rVV10", "starting_structure": "a calculated one from the Alexandria database"}, "ground_state": {"method": "r²SCAN+rVV10", "program": "dft", "energy_above_hull_meV_per_atom": 3, "magnetic_order": "antiferromagnetic"}, "notes_on_the_results": {"notes": ["The script that sets up and analyses its runs stopped with an error, which tells nothing about the crystal or the program."]}, "run_times": {"this_calculation": ["r²SCAN+rVV10 single point, 10 runs (22 atoms, spin-polarised): from 45 s (20 k-points) to 2.1 min (18 k-points) on 16 vCPUs (Intel Xeon), summing to 14 min.", "UppASD, classical Heisenberg Monte Carlo temperature scan with the model's ground state, unfinished (2 spins and 4 couplings per cell, supercells of some thousands of spins): 34 s on 16 vCPUs (Intel Xeon).", "Together these used 3.8 vCPU-hours."]}}